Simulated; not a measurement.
{"formula": "LaCu3Ru4O12", "space_group": "Im-3", "property": "phonon spectrum", "method": {"name": "harmonic phonons by finite displacements in r²SCAN", "program": "The DFT code for the forces and phonopy 4.13 for the interpolation, with our own scripts for the force constants and sums", "known_error": "In our tests on crystals that r²SCAN makes magnetic metals, the highest optical frequency at Γ, without any longitudinal shift, was typically 4% from the measured one and at worst 19% (12 crystals), but it gave a stable ferromagnet (hcp Co) a large imaginary mode in two programs."}, "notes": ["The force constants are from frozen waves at 3 distinct wavevectors, on a superlattice that is at least 12 Å across.", "The electrons are smeared by 0.15 eV, which weakens any anomaly that comes from the Fermi surface.", "The sums over the modes are given whether or not the crystal survives to each temperature, and leave out anharmonicity, thermal expansion, the electrons' part and the spins' part.", "The forces are those of its calculated ferrimagnetic order at 0 K.", "The k-points can move a metal's low modes far: in our tests a denser mesh raised one by half in one metal, and made a large imaginary one real in another.", "The spectrum is that of this magnetic state, and weak moments that the real metal lacks could hide an instability.", "An instability that the Fermi surface causes between the calculated wavevectors could be missed, as could a weak one to a uniform strain.", "The Debye temperature is that of a Debye spectrum with the same mean frequency, and can lie far from the usual one, which rests on the sound waves.", "The dispersion's lines are in the reciprocal axes of the conventional cell, and run from Γ up to the wave that doubles the primitive cell. A point with * is interpolated, which is least sure for the lowest branches, and can make a real mode imaginary.", "The remaining notes are on the crystal's structure and ground state.", "r²SCAN binds monovalent Cu in oxides too weakly against divalent Cu and the metal, by about 0.1 eV for each Cu atom in our test against measurement. So it makes Cu₂O unstable against CuO and Cu, though the real one is stable.", "Without a U, r²SCAN can turn an insulating oxide or halide with moments into a metal.", "r²SCAN can give a metal moments that are too large, or that the real one lacks, and can choose the wrong order."], "caution": "Some of these results are doubtful; see the notes after them.", "structure": {"cell": {"a": 7.471}, "sites": [["La", "2a", 0, 0, 0], ["Cu", "6b", 0, 0.5, 0.5], ["Ru", "8c", 0.25, 0.25, 0.25], ["O", "24g", 0, 0.1727, 0.3084]], "relaxed_in": "r²SCAN", "starting_structure": "a calculated one from the Materials Project"}, "values": {"has_imaginary_modes": false, "highest_frequency_cm-1": 587, "optical_frequencies_at_gamma_cm-1": [117, 117, 117, 148, 148, 148, 175, 175, 175, 183, 183, 184, 200, 200, 200, 222, 222, 222, 236, 236, 236, 289, 289, 289, 303, 303, 324, 324, 324, 345, 345, 345, 404, 404, 404, 412, 475, 483, 483, 483, 524, 524, 535, 535, 535, 539, 539, 543, 543, 543, 549, 556, 556, 556, 587, 587, 587], "frequencies_at_zone_boundary_cm-1": {"N": [90, 91, 115, 119, 126, 134, 140, 153, 157, 163, 166, 173, 185, 195, 195, 202, 202, 206, 208, 225, 228, 234, 237, 247, 256, 260, 274, 303, 308, 308, 332, 332, 336, 344, 358, 404, 415, 417, 418, 500, 501, 507, 513, 515, 516, 521, 525, 525, 532, 535, 537, 541, 544, 550, 553, 567, 569, 569, 570, 577], "H": [117, 117, 117, 139, 139, 139, 144, 144, 144, 170, 170, 170, 178, 178, 178, 192, 192, 192, 233, 233, 234, 234, 234, 245, 266, 266, 266, 273, 273, 273, 328, 328, 328, 375, 375, 409, 418, 418, 418, 486, 486, 486, 508, 508, 525, 525, 525, 530, 530, 530, 538, 538, 538, 556, 561, 561, 561, 574, 574, 584]}, "dispersion_cm-1": {"(ζ, 0, 0)": {"ζ = 0": [0, 0, 0, 117, 117, 117, 148, 148, 148, 175, 175, 175, 183, 183, 184, 200, 200, 200, 222, 222, 222, 236, 236, 236, 289, 289, 289, 303, 303, 324, 324, 324, 345, 345, 345, 404, 404, 404, 412, 475, 483, 483, 483, 524, 524, 535, 535, 535, 539, 539, 543, 543, 543, 549, 556, 556, 556, 587, 587, 587], "ζ = 1/2*": [69, 73, 114, 121, 126, 150, 151, 151, 154, 157, 165, 173, 174, 176, 183, 192, 211, 214, 219, 223, 227, 232, 240, 245, 265, 269, 274, 291, 304, 309, 319, 332, 336, 351, 359, 407, 412, 413, 415, 488, 493, 497, 507, 518, 520, 524, 529, 530, 533, 533, 535, 542, 548, 549, 561, 564, 566, 567, 571, 582], "ζ = 1": [117, 117, 117, 139, 139, 139, 144, 144, 144, 170, 170, 170, 178, 178, 178, 192, 192, 192, 233, 233, 234, 234, 234, 245, 266, 266, 266, 273, 273, 273, 328, 328, 328, 375, 375, 409, 418, 418, 418, 486, 486, 486, 508, 508, 525, 525, 525, 530, 530, 530, 538, 538, 538, 556, 561, 561, 561, 574, 574, 584]}, "(ζ, ζ, 0)": {"ζ = 0": [0, 0, 0, 117, 117, 117, 148, 148, 148, 175, 175, 175, 183, 183, 184, 200, 200, 200, 222, 222, 222, 236, 236, 236, 289, 289, 289, 303, 303, 324, 324, 324, 345, 345, 345, 404, 404, 404, 412, 475, 483, 483, 483, 524, 524, 535, 535, 535, 539, 539, 543, 543, 543, 549, 556, 556, 556, 587, 587, 587], "ζ = 1/4*": [50, 61, 102, 118, 120, 128, 146, 150, 153, 160, 170, 171, 173, 186, 191, 194, 204, 210, 211, 224, 228, 236, 241, 246, 273, 276, 279, 305, 308, 315, 324, 331, 339, 343, 347, 408, 409, 411, 413, 488, 491, 498, 498, 518, 523, 526, 527, 528, 537, 538, 540, 541, 546, 548, 552, 561, 565, 578, 579, 582], "ζ = 1/2": [90, 91, 115, 119, 126, 134, 140, 153, 157, 163, 166, 173, 185, 195, 195, 202, 202, 206, 208, 225, 228, 234, 237, 247, 256, 260, 274, 303, 308, 308, 332, 332, 336, 344, 358, 404, 415, 417, 418, 500, 501, 507, 513, 515, 516, 521, 525, 525, 532, 535, 537, 541, 544, 550, 553, 567, 569, 569, 570, 577]}, "(ζ, ζ, ζ)": {"ζ = 0": [0, 0, 0, 117, 117, 117, 148, 148, 148, 175, 175, 175, 183, 183, 184, 200, 200, 200, 222, 222, 222, 236, 236, 236, 289, 289, 289, 303, 303, 324, 324, 324, 345, 345, 345, 404, 404, 404, 412, 475, 483, 483, 483, 524, 524, 535, 535, 535, 539, 539, 543, 543, 543, 549, 556, 556, 556, 587, 587, 587], "ζ = 1/2*": [108, 108, 108, 133, 133, 140, 140, 140, 153, 153, 153, 177, 186, 186, 186, 214, 214, 214, 228, 228, 228, 240, 240, 240, 241, 259, 259, 304, 304, 304, 332, 332, 350, 350, 350, 401, 426, 426, 426, 509, 509, 509, 511, 511, 511, 512, 512, 518, 540, 540, 540, 543, 546, 546, 546, 570, 570, 571, 571, 571], "ζ = 1": [117, 117, 117, 139, 139, 139, 144, 144, 144, 170, 170, 170, 178, 178, 178, 192, 192, 192, 233, 233, 234, 234, 234, 245, 266, 266, 266, 273, 273, 273, 328, 328, 328, 375, 375, 409, 418, 418, 418, 486, 486, 486, 508, 508, 525, 525, 525, 530, 530, 530, 538, 538, 538, 556, 561, 561, 561, 574, 574, 584]}}, "density_of_states": {"bin_width_cm-1": 40, "percent_of_modes": [0, 1, 5, 10, 11, 10, 8, 5, 8, 1, 7, 0, 10, 17, 8]}, "mean_frequency_cm-1": 341, "mean_frequency_by_element_cm-1": {"La": 128, "Cu": 228, "Ru": 233, "O": 424}, "debye_temperature_of_the_mean_frequency_K": 655, "widest_gap_cm-1": 47, "branch_groups": [{"branches": 35, "range_cm-1": [0, 375], "kinetic_energy_percent": {"O": 36, "Ru": 32, "Cu": 24}}, {"branches": 4, "range_cm-1": [401, 428], "kinetic_energy_percent": {"O": 94}}, {"branches": 21, "range_cm-1": [475, 587], "kinetic_energy_percent": {"O": 93}}], "zero_point_energy_meV_per_atom": 63.5, "vibrational_free_energy_meV_per_atom": {"50 K": 63, "100 K": 62, "200 K": 54, "298 K": 38, "600 K": -47, "1000 K": -216}, "vibrational_entropy_J_per_K_mol_atoms": {"50 K": 0.8, "100 K": 4.0, "200 K": 11.9, "298 K": 19.0, "600 K": 34.2, "1000 K": 46.4}, "isochoric_heat_capacity_J_per_K_mol_atoms": {"50 K": 2.2, "100 K": 7.6, "200 K": 15.5, "298 K": 19.5, "600 K": 23.3, "1000 K": 24.3}, "isochoric_specific_heat_at_298_K_J_per_g_K": 0.422, "mean_on_site_force_constant_N_per_m": {"La": 151, "Cu": 238, "Ru": 386, "O": 188}, "rms_displacement_along_one_axis_at_298_K_Å": {"La": 0.067, "Cu": 0.064, "Ru": 0.052, "O": 0.076}, "rms_displacement_along_one_axis_at_0_K_Å": {"La": 0.033, "Cu": 0.037, "Ru": 0.029, "O": 0.055}}, "measured": ["Measured: Debye temperature 480 K (polycrystal, calorimetric, T³ term of the heat capacity)."], "ground_state": {"method": "r²SCAN", "program": "dft", "energy_above_hull_meV_per_atom": 9, "magnetic_order": "ferrimagnetic"}, "notes_on_the_results": {"notes": ["The zone's boundary is listed only where a wave doubles the cell. The softest mode there has 48% of its kinetic energy on La, 27% on Ru and 17% on O, and moves the atoms mostly across the wavevector. La moves furthest.", "It's calculated as a metal, without LO–TO splitting, so if the real crystal has a gap, the top of each band of modes may be too low.", "The remaining notes are on the crystal's structure and ground state.", "The ground state leaves out spin–orbit coupling, which is strong on Ru, and can change or remove the moments, and with them the order and any gap."]}, "run_times": {"this_property": ["r²SCAN single point, 29 runs (spin-polarised): from 16 s (20 atoms, 8×8×8 k-mesh) to 6.8 min (40 atoms, 256 k-points) on 16 vCPUs (AMD EPYC), summing to 2.2 h.", "phonopy, phonon spectrum and thermal properties from given force constants (20 atoms): 1 s on 4 vCPUs (AMD EPYC).", "phonopy, phonon density of states from given force constants (20 atoms): 2 s on 4 vCPUs (AMD EPYC).", "phonopy, phonon dispersion from given force constants (20 atoms): 1 s on 4 vCPUs (AMD EPYC).", "Together these used 36 vCPU-hours."]}}